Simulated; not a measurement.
{"formula": "CuMg14NiO16", "space_group": "Pmmm", "property": "relaxed structure and formation energy", "method": {"name": "r²SCAN+U (U = 2.4 eV on Ni)", "program": "dft", "known_error": "On oxides and halides with a U in our tests, it missed measured formation enthalpies by 0.03 eV per atom and volumes by 1% on average. Its competing phases and elements may have used any of our builds. Put on one zero, their energies agreed within 0.13 meV per atom in nine of ten, but about one magnetic run in fifty ended in another state."}, "notes": ["A learned potential took the relaxation's first steps, and DFT finished it. No distortion of lower symmetry was looked for, except any that an order of spins or orbitals brings, so the crystal may be unstable against one.", "The hull is built from a list of measured and predicted phases of these elements, in the same method. Most of those were relaxed by a learned potential and then loosely by DFT, which in a few left the potential's cell as it was.", "The energies of the metals with a U, and of O₂, F₂ and Cl₂, each have a shift that is fitted to measured formation enthalpies.", "A label such as Mg1 counts that element's sites, in the structure's order.", "The formation energy is relative to fcc Cu, hcp Mg, Ni's fitted energy and O₂'s fitted energy.", "The relaxed crystal is itself among the listed phases, one from the Materials Project.", "r²SCAN binds monovalent Cu in oxides too weakly against divalent Cu and the metal, by about 0.1 eV for each Cu atom in our test against measurement. So it makes Cu₂O unstable against CuO and Cu, though the real one is stable.", "r²SCAN+U can choose the wrong magnetic order, or give one to a crystal that really has none."], "caution": "Some of these results are doubtful; see the notes after them.", "values": {"formation_energy_eV_per_atom": -2.784, "energy_above_hull_meV_per_atom": 16, "band_gap_eV": 0.52, "density_g_per_cm3": 4.01, "volume_Å3_per_atom": 9.29, "magnetic_order": "antiferromagnetic", "kind_of_order_is_decided_in_this_method": true, "net_moment_μB_per_formula_unit": 0.0, "dimensions_of_bonding": 3, "is_polar": false, "nearest_neighbours_Å": {"Ni–O": 2.04, "Cu–O": 2.05, "Mg–O": 2.06}, "neighbours": {"Cu": "6 O (2 at 2.05, 2 at 2.10 and 2 at 2.20 Å) [CuO₆ octahedron]", "Mg1, Mg2, Mg3, Mg4, Mg5, Mg6 and Mg7": "6 O at 2.06 to 2.14 Å [MgO₆ octahedron]", "Ni": "6 O (2 at 2.04, 2 at 2.10 and 2 at 2.12 Å) [NiO₆ octahedron]", "O1": "4 Mg (2 at 2.07 and 2 at 2.14 Å) and 2 Cu at 2.10 Å", "O2": "4 Mg (2 at 2.08 and 2 at 2.10 Å) and 2 Ni at 2.10 Å", "O3, O4, O8 and O9": "6 Mg at 2.09 to 2.14 Å", "O5": "1 Cu at 2.05 Å and 5 Mg (2 at 2.10, 1 at 2.13 and 2 at 2.14 Å)", "O6": "5 Mg (1 at 2.06, 2 at 2.10 and 2 at 2.11 Å) and 1 Ni at 2.12 Å", "O7": "1 Ni at 2.04 Å, 4 Mg (2 at 2.07 and 2 at 2.10 Å) and 1 Cu at 2.20 Å"}, "shortest_distances_of_other_pairs_Å": {"Mg–Mg": 2.94, "Cu–Mg": 2.95, "Mg–Ni": 2.95}, "lowest_mixture_of_other_formulas": [{"formula": "MgO", "space_group": "Fm-3m", "share_of_atoms": 0.688, "formation_energy_eV_per_atom": -3.047, "structure_is_from": "the Materials Project"}, {"formula": "Mg3NiO4", "space_group": "Pm-3m", "share_of_atoms": 0.25, "formation_energy_eV_per_atom": -2.607, "structure_is_from": "the Materials Project"}, {"formula": "CuO", "space_group": "C2/c", "share_of_atoms": 0.062, "formation_energy_eV_per_atom": -0.845, "structure_is_from": "the Materials Project"}], "energy_above_that_mixture_meV_per_atom": 16}, "structure": {"cell": {"a": 4.192, "b": 8.36, "c": 8.48}, "sites": [["Cu", "1a", 0, 0, 0], ["Mg", "1e", 0, 0.5, 0], ["Mg", "1g", 0, 0.5, 0.5], ["Mg", "2o", 0.5, 0.2477, 0], ["Mg", "2p", 0.5, 0.2486, 0.5], ["Mg", "2s", 0.5, 0, 0.2525], ["Mg", "2t", 0.5, 0.5, 0.2501], ["Mg", "4u", 0, 0.2471, 0.2519], ["Ni", "1c", 0, 0, 0.5], ["O", "1b", 0.5, 0, 0], ["O", "1d", 0.5, 0, 0.5], ["O", "1f", 0.5, 0.5, 0], ["O", "1h", 0.5, 0.5, 0.5], ["O", "2m", 0, 0.2449, 0], ["O", "2n", 0, 0.2536, 0.5], ["O", "2q", 0, 0, 0.2591], ["O", "2r", 0, 0.5, 0.2476], ["O", "4v", 0.5, 0.2494, 0.2494]], "relaxed_in": "r²SCAN+U (U = 2.4 eV on Ni)", "before_relaxation": {"source": "a calculated one from the Materials Project", "space_group": "Pmmm", "cell": {"a": 4.241, "b": 8.494, "c": 8.53}, "sites": [["Cu", "1a", 0, 0, 0], ["Mg", "1e", 0, 0.5, 0], ["Mg", "1g", 0, 0.5, 0.5], ["Mg", "2o", 0.5, 0.2483, 0], ["Mg", "2p", 0.5, 0.2487, 0.5], ["Mg", "2s", 0.5, 0, 0.2514], ["Mg", "2t", 0.5, 0.5, 0.25], ["Mg", "4u", 0, 0.248, 0.2507], ["Ni", "1c", 0, 0, 0.5], ["O", "1b", 0.5, 0, 0], ["O", "1d", 0.5, 0, 0.5], ["O", "1f", 0.5, 0.5, 0], ["O", "1h", 0.5, 0.5, 0.5], ["O", "2m", 0, 0.2501, 0], ["O", "2n", 0, 0.2518, 0.5], ["O", "2q", 0, 0, 0.2585], ["O", "2r", 0, 0.5, 0.2493], ["O", "4v", 0.5, 0.2491, 0.2496]]}}, "notes_on_the_results": {"notes": ["Through its 6 O, Cu shares edges with 12 Mg, and corners with 2 Cu (Cu–O–Cu 180°), 2 Mg and 2 Ni. Through its 6 O, each Mg shares edges with 0 to 2 Cu, 8 to 12 Mg and 0 to 2 Ni, and corners with 0 to 2 Cu, 4 to 6 Mg (Mg–O–Mg 177 to 180°) and 0 to 2 Ni. Through its 6 O, Ni shares edges with 12 Mg, and corners with 2 Cu, 2 Mg and 2 Ni (Ni–O–Ni 180°).", "Another structure of this formula, one from the Materials Project in space group P4/mmm, lies 4 meV per atom above the crystal, which counts as a tie, and has nearly the same volume.", "Occupations of the d shells' natural orbitals, out of 1 for each spin, with U = 2.4 eV on Ni: Ni, majority 1.00 × 4, 0.99 and minority 1.00 × 3, 0.19, 0.15.", "Whether the band gap is direct is left open, since the calculated cell, of 64 atoms, is nearly 32 copies of a smaller one, whose bands it folds together.", "The crystal has moments on Cu, which has no U, and in our tests on such compounds the gap in r²SCAN+U was typically a third of HSE06's."]}, "run_times": {"relaxation_and_ground_state": ["The learned potential PET-OMat, first guess at the structure, which DFT may not use (32 atoms): 10 s on 4 vCPUs (AMD EPYC).", "r²SCAN+U single point, 3 runs (32 atoms): from 42 s (90 k-points, light settings) to 2.5 min (32 k-points, spin-polarised) on 4 vCPUs (Intel Xeon), summing to 4.2 min.", "r²SCAN+U single point, 21 runs (spin-polarised): from 9 s (32 atoms, 90 k-points, light settings) to 2.4 min (64 atoms, 360 k-points) on 16 vCPUs, summing to 13 min.", "r²SCAN+U search for the lowest filling of the orbitals (32 atoms, 8 k-points, spin-polarised, light settings): 99 s on 4 vCPUs (Intel Xeon).", "r²SCAN+U relaxation, 4 runs (spin-polarised): from 46 s (32 atoms, 160 k-points, 6 steps) to 2.9 min (32 atoms, 160 k-points, 7 steps) on 16 vCPUs, summing to 5.3 min.", "r²SCAN+U single point with band energies, 3 runs (64 atoms, 360 k-points, spin-polarised): from 3.3 min (bands at 72 k-points) to 4.4 min (bands at 7 k-points) on 16 vCPUs, summing to 12 min.", "Together these used 8.4 vCPU-hours."]}}